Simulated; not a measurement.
{"formula": "BaCu3S3", "space_group": "Pm-3n", "property": "band gap", "method": {"name": "HSE06, without phonons or spin–orbit coupling", "program": "dft", "known_error": "In our tests HSE06 closed several narrow gaps, of up to 0.3 eV, and an optical one of 0.75 eV. A zero can also be false where the real crystal has a lower symmetry."}, "notes": ["The calculation keeps the crystal's symmetry, so it could miss a gap that needs orbitals or charges to order, or atoms to pair."], "values": {"band_gap_eV": 0.0}, "structure": {"cell": {"a": 6.466}, "sites": [["Ba", "2a", 0, 0, 0], ["Cu", "6c", 0.25, 0, 0.5], ["S", "6d", 0.25, 0.5, 0]], "relaxed_in": "r²SCAN", "starting_structure": "a calculated one from the Alexandria database"}, "ground_state": {"method": "r²SCAN", "program": "dft", "energy_above_hull_meV_per_atom": 0, "band_gap_eV": 0.0, "magnetic_order": "none"}, "run_times": {"this_property": ["HSE06 single point with band energies (14 atoms, 54 k-points, bands at 2 k-points): 21 s on 16 vCPUs (AMD EPYC).", "HSE06 single point (14 atoms, 54 k-points): 14 s on 16 vCPUs (AMD EPYC).", "Together these used 9.3 vCPU-minutes."]}}